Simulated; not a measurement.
{"formula": "MgV4O10", "space_group": "Amm2", "property": "band gap and magnetic moments under pressure", "method": {"name": "r²SCAN+U (U = 1 eV on V), from cells of slightly less and more volume with the shape and atoms relaxed, at 0 K", "program": "dft", "known_error": "In our tests of r²SCAN on nine mostly stiff crystals without moments, the gap's dE/d ln V was on average 1.0 eV from the measured one and its dE/dP 7 meV per GPa, though a soft crystal's error per GPa can be many times that, and those tests say nothing of a magnet's slopes."}, "notes": ["The remaining notes are on the crystal's structure and ground state.", "r²SCAN+U can choose the wrong magnetic order, or give one to a crystal that really has none.", "A U can give moments to a compound with one d electron that really has none, as it does the metal SrVO₃, and VO₂, whose ions really pair."], "caution": "Some of these results are doubtful; see the notes after them.", "values": {"gap_slope_with_pressure_meV_per_GPa": -10.9, "gap_slope_with_log_volume_eV": 0.77, "least_direct_gap_slope_with_log_volume_eV": 0.78, "log_moment_slope_with_log_volume": 0.24, "hydrostatic_bulk_modulus_GPa": 70.4}, "structure": {"cell": {"a": 11.167, "b": 3.605, "c": 10.057}, "sites": [["Mg", "2a", 0, 0, 0], ["V", "4c", 0.1509, 0, 0.3076], ["V", "4c", 0.3514, 0, 0.9044], ["O", "2a", 0, 0, 0.4083], ["O", "2b", 0.5, 0, 0.8393], ["O", "4c", 0.1218, 0, 0.1491], ["O", "4c", 0.1735, 0, 0.8719], ["O", "4c", 0.3201, 0, 0.3559], ["O", "4c", 0.3669, 0, 0.0589]], "relaxed_in": "r²SCAN+U (U = 1 eV on V)", "starting_structure": "a calculated one from the Alexandria database"}, "ground_state": {"method": "r²SCAN+U", "program": "dft", "energy_above_hull_meV_per_atom": 67, "band_gap_eV": 0.54, "magnetic_order": "antiferromagnetic"}, "notes_on_the_results": {"notes": ["With 2% less and more volume (steps of 0.02 in ln V), and the shape and atoms relaxed, in the same magnetic order, the pressure changes by +1.47 and −1.34 GPa, which is a bulk modulus of 70.4 GPa. Each 1% of volume changes a by 0.24%, b by 0.10% and c by 0.66%.", "The r²SCAN+U gap changes by −16 meV when squeezed and by +15 meV when stretched, so dE/d ln V is 0.77 eV and dE/dP is −10.9 meV per GPa.", "The gap stays direct, so the least direct gap has nearly the same slope.", "The integral of the spin density's size, which is 0.16 μB per atom, changes by −0.50% when squeezed and by +0.48% when stretched, so d ln m/d ln V is 0.24.", "A slope of under 1 eV in the volume is within the method's error, so even its sign is unsure.", "The remaining notes are on the crystal's structure and ground state.", "Another structure of this formula, one from the Materials Project in space group P-1, lies 47 meV per atom below the crystal."]}, "run_times": {"this_property": ["r²SCAN+U relaxation in a fixed cell, 7 runs (30 atoms, 96 k-points, spin-polarised): from 70 s (2 steps) to 3.3 min (6 steps) on 16 vCPUs (AMD EPYC), summing to 17 min.", "r²SCAN+U single point with band energies, 3 runs (30 atoms, 96 k-points, spin-polarised): from 57 s (bands at 32 k-points) to 75 s (bands at 36 k-points) on 16 vCPUs (AMD EPYC), summing to 3.3 min.", "Together these used 5.4 vCPU-hours."]}}